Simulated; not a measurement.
{"formula": "Ca3N2", "space_group": "C2/m", "property": "refractive index and optical absorption", "method": {"name": "r²SCAN by independent particles, moved to HSE06's gap, without excitons, local fields, phonons or spin–orbit coupling", "program": "dft", "known_error": "In our tests on 54 crystals with direct gaps over 1.2 eV, it missed the refractive index measured below the gap by 3% on average, while Abbe numbers were about a quarter too high, and absorption near the edge was often only half the measured."}, "notes": ["The onsets share the error of HSE06's gap. In our tests on 150 semiconductors to which it gave 1 to 4 eV, HSE06 missed the measured gap by 0.3 eV on average, and was up to about 1 eV too narrow in ionic ones.", "The remaining notes are on the crystal's structure and ground state.", "A real form can lie above another if it is made at high pressure or temperature. DFT can also misrank two forms, as r²SCAN puts rutile above anatase, and hcp Co above bcc.", "The gap in r²SCAN is typically 20 to 30% too narrow, by our tests."], "caution": "The crystal's structure or ground state is in some doubt; see the notes after the results.", "structure": {"cell": {"a": 14.872, "b": 3.777, "c": 9.299, "beta": 100.51}, "sites": [["Ca", "2a", 0, 0, 0], ["Ca", "4i", 0.0302, 0, 0.6597], ["Ca", "4i", 0.2904, 0, 0.3791], ["Ca", "4i", 0.3278, 0, 0.0346], ["Ca", "4i", 0.3732, 0, 0.7216], ["N", "4i", 0.141, 0, 0.4881], ["N", "4i", 0.1825, 0, 0.1305], ["N", "4i", 0.4692, 0, 0.1885]], "relaxed_in": "r²SCAN", "starting_structure": "a calculated one from the Materials Project"}, "values": {"refractive_index_at_long_wavelengths": 2.32, "electronic_permittivity": 5.4, "refractive_index_at_589_nm": 2.5, "refractive_index_at_589_nm_by_polarisation": {"along c": 2.47, "along b": 2.48, "perpendicular to the bc plane": 2.56}, "birefringence_at_long_wavelengths": 0.072, "birefringence_at_589_nm": 0.089, "abbe_number": null, "onset_of_direct_absorption_at_1_per_μm_eV": 2.93, "onset_above_band_gap_eV": 0.51, "onset_of_direct_absorption_at_10_per_μm_eV": 3.23, "direct_absorption_at_589_nm_per_μm": 0, "efficiency_of_an_ideal_solar_cell_0.5_μm_thick_by_direct_absorption_percent": 4.7}, "ground_state": {"method": "r²SCAN", "program": "dft", "energy_above_hull_meV_per_atom": 39, "magnetic_order": "none"}, "notes_on_the_results": {"notes": ["Every transition is moved up by 0.49 eV, which makes the least direct gap 2.48 eV, as in HSE06. The band gap in HSE06 is 2.42 eV, and without phonons nothing is absorbed between the two.", "The transition across r²SCAN's least direct gap, at Γ, is forbidden or nearly so: its Kane energy 2|p|²/m is under 0.01 eV. The first transition at that point whose mean Kane energy is 1 eV or more lies 0.38 eV higher.", "Direct absorption that is under 1 per μm, but can still matter in a thick piece, begins at the least direct gap of 2.48 eV.", "Some polarisation reaches 1 per μm at 2.87 eV, and at 3.13 eV all of them do, a spread of 0.27 eV. The first polarisation lies at 39° from c and the last at 49° from c, 88° apart.", "Up to 9 eV, the mean ε₂, smoothed, has peaks of 6.8 at 5.0 eV and 5.1 at 8.2 eV.", "The mean index rises by 0.1792 from 656 to 486 nm, for an Abbe number of 8.4, which doesn't count, since the crystal absorbs at or near those wavelengths.", "Sunlight (AM1.5G) offers 7.2 mA/cm² above the band gap of 2.42 eV, of which a film 500 nm thick on a mirror, with no reflection at its front, absorbs 2.5 by direct transitions. With only the radiative loss of a perfect absorber with that gap, a film's efficiency would be 4.7%.", "The remaining notes are on the crystal's structure and ground state.", "The crystal lies 39 meV per atom above another structure of this formula, one from the Materials Project in space group Ia-3."]}, "run_times": {"this_property": ["HSE06 single point with band energies (15 atoms, 36 k-points, bands at 6 k-points): 22 s on 16 vCPUs (AMD EPYC).", "r²SCAN single point with independent-particle optics, 2 runs (15 atoms, 81 k-points): 23 s (1 k-point for the optics, 69 empty bands) and 7.8 min (97 empty bands) on 4 vCPUs (AMD EPYC).", "Together these used 39 vCPU-minutes."]}}